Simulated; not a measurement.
{"formula": "SrAg2SnSe3S", "space_group": "P1", "property": "Mössbauer parameters", "of": {"nucleus": "119Sn"}, "method": {"name": "r²SCAN+rVV10", "program": "dft", "known_error": "In our tests its isomer shifts missed 27 measured ones by 0.12 mm/s on average, and its splittings were typically a quarter off, and too large for tin(II)."}, "notes": ["The parameters are for atoms at rest. Velocities are for the γ ray of 23.87 keV. The splitting has the sign of eQVzz, for the excited level's tabulated quadrupole moment Q of −132 mb (Stone, IAEA, INDC(NDS)-0833, 2021).", "The isomer shift is against CaSnO₃ or SnO₂, from the density at the nucleus by a straight line that is fitted to the measured shifts of 27 sites. How well it ranks similar crystals hasn't been tested.", "Spin–orbit coupling is left out, which can move the gradients at and beside Sn. In our tests it moved some heavy elements' by next to nothing, and Bi's in Bi₂Se₃ by over half.", "Where the asymmetry is near 1, the signs and Vzz's axis say little.", "The remaining notes are on the crystal's structure and ground state.", "r²SCAN+rVV10 puts Cu's and Ag's filled d levels too high, so such a compound's gap is typically 0.6 to 1.1 eV too narrow, and can close."], "values": {"sites": {"Sn": {"isomer_shift_mm_per_s": 1.55, "quadrupole_splitting_mm_per_s": 0.13, "Vzz_1e21_V_per_m2": -1.45, "asymmetry": 0.85, "Vzz_axis": "at 23° to its shortest bond (to S)"}}}, "structure": {"cell": {"a": 6.435, "b": 6.463, "c": 6.484, "alpha": 104.26, "beta": 111.33, "gamma": 113.18}, "sites": [["Ag", "1a", 0, 0, 0], ["Ag", "1a", 0.0037, 0.6145, 0.647], ["Sr", "1a", 0.5048, 0.8215, 0.3325], ["Sn", "1a", 0.4916, 0.3194, 0.8288], ["Se", "1a", 0.4995, 0.9376, 0.854], ["Se", "1a", 0.5004, 0.3449, 0.4483], ["Se", "1a", 0.9067, 0.7069, 0.2103], ["S", "1a", 0.1046, 0.2967, 0.8168]], "relaxed_in": "r²SCAN+rVV10", "starting_structure": "a calculated one from the Open Quantum Materials Database"}, "ground_state": {"method": "r²SCAN+rVV10", "program": "dft", "energy_above_hull_meV_per_atom": 19, "magnetic_order": "none"}, "notes_on_the_results": {"notes": ["By Löwdin's projections, Sn's valence shell holds 1.22 s and 2.06 p electrons, of which the p orbital along the axis of Vzz holds 0.68 electrons, and the two across it 0.69 each on average. These counts move charge from anions to cations, so they compare only between sites with like neighbours, and to about 0.03 electron. In our tests an imbalance of under 0.2 electron followed the gradient poorly. In a few test crystals an s electron was worth about +3.6 mm/s of shift, and a p electron −0.4."]}, "run_times": {"this_property": ["r²SCAN+rVV10 single point with electric field gradients (8 atoms, 6×6×6 k-mesh): 17 s on 16 vCPUs (AMD EPYC).", "r²SCAN+rVV10 single point (8 atoms, 6×6×6 k-mesh): 24 s on 16 vCPUs (AMD EPYC).", "Together these used 11 vCPU-minutes."]}}